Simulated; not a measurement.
{"formula": "Hf3Ni12Sn", "space_group": "P4/mmm", "property": "plasma frequency and Fermi velocity", "method": {"name": "r²SCAN", "program": "The DFT code and BoltzTraP2 26.3.1", "known_error": "In our tests on 28 metals, its plasma frequencies missed the measured ones by 13% in the median and were mostly too high, most of all in the magnets Fe and FeSn, at 1.7 and 2.6 times the measured."}, "notes": ["BoltzTraP2 interpolated the bands from 670 irreducible k-points. The sums over the Fermi surface are at 300 K, without spin–orbit coupling. The plasma frequency is Drude's, unscreened. All electrons are taken to have one mean free path λ, which isn't calculated. Correlations that make electrons heavier are left out."], "structure": {"cell": {"a": 3.693, "c": 14.744}, "sites": [["Hf", "1a", 0, 0, 0], ["Hf", "2g", 0, 0, 0.2508], ["Ni", "1c", 0.5, 0.5, 0], ["Ni", "1d", 0.5, 0.5, 0.5], ["Ni", "2h", 0.5, 0.5, 0.2507], ["Ni", "4i", 0, 0.5, 0.1249], ["Ni", "4i", 0, 0.5, 0.3746], ["Sn", "1b", 0, 0, 0.5]], "relaxed_in": "r²SCAN", "starting_structure": "a calculated one from the Alexandria database"}, "values": {"plasma_frequency_eV": 2.11, "rms_fermi_velocity_1e5_m_per_s": 4.62, "resistivity_times_mean_free_path_1e-16_ohm_m2": 53.7, "lowest_plasma_frequency_eV": 1.47, "highest_plasma_frequency_eV": 2.37, "resistivity_times_mean_free_path_along_best_axis_1e-16_ohm_m2": 40.8, "resistivity_times_mean_free_path_along_worst_axis_1e-16_ohm_m2": 146}, "ground_state": {"method": "r²SCAN", "program": "dft", "energy_above_hull_meV_per_atom": 12, "magnetic_order": "none"}, "notes_on_the_results": {"notes": ["The plasma frequency is 2.37 eV in the ab plane and 1.47 along c, with a root mean square of 2.11. On their own k-mesh, these sums have 0.10 states per eV and atom at the Fermi level.", "The resistivity times λ is 40.8 × 10⁻¹⁶ Ω m² in the ab plane and 146 along c, with a harmonic mean of 53.7."]}, "run_times": {"this_property": ["r²SCAN single point with band energies, 8 runs (16 atoms, 256 k-points): from 11 s (bands at 56 k-points) to 88 s (bands at 320 k-points) on 16 vCPUs, summing to 3.8 min.", "BoltzTraP2, band interpolation and Boltzmann transport, 4 runs (16 atoms): from 3 s (10 bands, 56 irreducible k-points) to 7 s (11 bands, 670 irreducible k-points) on 4 vCPUs (Intel Xeon), summing to 18 s.", "Together these used 62 vCPU-minutes."]}}